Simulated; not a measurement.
{"material": "amorphous SiO₂/largely crystalline HfO₂ with an oxide layer of 75% Zr and 25% Gd", "family": "dipole layers between amorphous silica and largely crystalline hafnia", "design": {"dopant": "Gd", "codopant": "Zr", "share": 75}, "added_cations_1e14_per_cm2": {"Gd": 1.81, "Zr": 5.44}, "method": "Learned potentials made this structure. NEP89 quenched the two films, and PET-MAD relaxed them, and then, with every mass set to 25 u, melted the middle of the stack at 5000 K, held it at 3200 K for 4.5 ps, cooled it to 1400 K in 9 ps and then to 100 K, and relaxed it. r²SCAN in VASP at 420 eV (PAW, Γ point, dipole correction) then relaxed it for up to 12 steps, towards 0.12 eV/Å. Atoms tagged 0 stayed where the potentials put them, and those tagged 2 moved as one body. A threshold shift is the vacuum step of a blank, which is the same stack with a layer of HfO₂, less this stack's. The learned potential is poor for open 4f shells, so it melted Y in place of Gd, and only the DFT relaxation tells the two apart. There Gd is trivalent, with its 4f electrons held in the core, so their levels are left out of the gap. Our DFT code has no PAW file of Eu, Gd or Yb with 4f in the core, so VASP calculated these cells. The undoped ones are our DFT code's.", "check_against_measurements": "This method missed its check: for six elements, differences between mean shifts were 0.32 V off, where 0.25 was allowed and predicting no change gives 0.44. That supports a large change's direction, and not its size. The other quantities are unchecked. Measured with Gd alone, in other stacks: about −0.35 V from a cap of unknown dose, though +0.11 V without the gate's silicon overlayer (Caraveo-Frescas et al., Applied Physics Letters, 2012). No measured shift was compared for Zr.", "limits": "There is no silicon channel, gate metal or fixed charge, and the layer was put at the interface by hand. The potentials have no explicit long-range electrostatics. PET-MAD's energies favour large dipoles more than r²SCAN's do, so it probably exaggerates differences between layers. The slab's free faces can set its gap. The melt's height is fixed by an assumed volume for each oxide, which the added thickness mostly repeats.", "note": "This is one small glass. Its step scatters from glass to glass by 0.6 to 1.2 V, depending on the layer, so only the mean of many is a prediction. A state's shares are of its weight inside VASP's PAW spheres, and another division would give other shares.", "zero_of_the_shifts": "The blank only adds HfO₂ to HfO₂, which should shift nothing, yet its vacuum step lies 0.26 ± 0.05 V from that of the stack with no layer, for an unknown cause. So the zero of these shifts is unsure by about that much, and those from the blank were mostly more negative than the measured ones. This layer's mean shift is negative from the blank and positive from the stack with no layer, so the calculation doesn't show which way it moves a threshold.", "threshold_shift_of_all_cells_V": {"mean": -0.094, "standard_error": 0.072, "cells": 128, "mean_from_the_stack_with_no_layer": 0.171}, "r2SCAN": {"vacuum_step_hafnia_less_silica_eV": -1.501, "slab_gap_eV": 4.311, "highest_filled_state_shares": {"Si": 0.0, "O": 0.95, "Hf": 0.05, "Zr": 0.0, "Gd": 0.0}, "lowest_empty_state_shares": {"Si": 0.0, "O": 0.11, "Hf": 0.12, "Zr": 0.76, "Gd": 0.01}, "threshold_shift_V": -0.104, "largest_force_left_eV_per_angstrom": 0.29, "dopants": {"Gd": {"effective_coordination_number": 4.67, "oxygen_bond_angstrom": 2.267, "share_of_its_oxygens_on_Si": 0.56, "share_of_its_oxygens_on_Hf": 0.22}, "Zr": {"effective_coordination_number": 5.26, "oxygen_bond_angstrom": 2.077, "share_of_its_oxygens_on_Si": 0.2, "share_of_its_oxygens_on_Hf": 0.68}}, "Si_O_Si_bridges": 42, "oxygens_on_one_Si": 12, "O_O_bonds": 0}, "structure_from_the_learned_potentials": {"cell_angstrom": [10.5, 10.5, 29.0], "elements": "Si Si O O Si O O Si O Si Si Si O O O O Si Si O O O O Si O O O O O Si O Si O O O O O Si O Si O Si O O O O O O O O O Si O Si Si Si Si O Si O O O O O Si Si O O O O O O Si O Hf O Hf O O O O O O O O O Hf O Hf Hf O O O O O O Hf Hf O Hf Hf O O O O O O Hf Hf O Hf Hf Hf O O Hf O Hf O O Hf O Hf O O Hf Hf O Hf O O O O O O Hf O O O O Hf O Hf O O Zr Zr O O Zr O Gd O O O O Zr O Zr Gd O O O O O Zr O O", "tags": "01100001000110100010110101011010010101101011100000010111000111101101010122212111112121121221121211112112222111212221222222221211222111221122111111111111111111111111111", "positions_angstrom": [[4.136, 7.156, 6.205], [7.99, 5.792, 11.929], [7.599, 2.822, 10.962], [8.192, 3.64, 8.524], [0.783, 10.255, 5.857], [3.46, 0.611, 8.89], [5.888, 6.121, 8.424], [3.889, 6.604, 11.488], [10.328, 5.417, 7.802], [1.398, 2.364, 6.351], [1.23, 7.497, 5.776], [6.305, 3.599, 11.557], [8.588, 9.766, 11.028], [1.045, 3.868, 5.927], [2.621, 2.828, 9.966], [9.166, 0.664, 8.722], [3.33, 0.616, 7.282], [4.938, 7.411, 8.821], [4.666, 7.477, 10.39], [4.761, 0.127, 6.743], [0.083, 0.377, 13.522], [5.065, 3.162, 10.642], [5.347, 4.935, 7.402], [3.02, 0.627, 11.567], [4.253, 4.158, 8.311], [6.548, 5.216, 11.4], [7.31, 9.97, 6.958], [1.054, 6.385, 9.939], [9.217, 8.389, 10.612], [4.71, 5.647, 6.086], [8.717, 3.596, 10.073], [0.608, 2.029, 7.732], [0.932, 1.259, 5.222], [1.063, 0.665, 9.944], [3.703, 7.352, 7.764], [3.477, 5.212, 10.763], [5.804, 9.42, 7.027], [6.113, 3.302, 13.104], [6.575, 2.679, 14.529], [8.168, 1.87, 6.577], [10.464, 1.521, 9.127], [9.794, 10.191, 6.454], [3.792, 9.736, 14.243], [7.985, 5.644, 13.549], [4.564, 6.54, 12.928], [0.265, 6.257, 5.333], [1.03, 7.616, 7.406], [5.348, 8.243, 5.959], [2.071, 10.156, 6.876], [5.714, 8.797, 8.53], [7.937, 3.423, 6.95], [10.092, 2.77, 10.066], [8.584, 0.428, 7.201], [2.609, 1.198, 10.138], [3.842, 3.882, 9.877], [1.042, 6.947, 11.473], [6.418, 3.913, 6.773], [10.377, 4.962, 6.24], [2.784, 7.264, 5.349], [2.542, 7.557, 11.787], [0.215, 8.386, 11.425], [9.008, 4.985, 10.894], [8.16, 2.333, 14.526], [0.256, 6.779, 8.571], [4.407, 0.452, 15.253], [8.31, 7.354, 11.571], [2.973, 2.084, 6.652], [9.524, 7.739, 9.146], [0.846, 8.879, 5.006], [7.145, 1.982, 18.233], [8.918, 4.305, 5.995], [2.228, 2.408, 16.274], [3.518, 0.27, 23.93], [10.138, 7.267, 22.466], [6.004, 2.018, 22.166], [8.505, 5.521, 19.814], [6.002, 5.517, 22.173], [1.905, 9.011, 18.369], [7.344, 7.239, 19.689], [4.663, 2.07, 18.304], [4.693, 5.467, 18.243], [9.726, 8.102, 14.41], [0.753, 9.016, 22.174], [2.422, 6.656, 15.121], [0.75, 5.518, 22.179], [7.849, 5.366, 15.56], [9.966, 2.062, 18.453], [2.225, 2.018, 23.558], [5.85, 0.251, 18.424], [8.766, 3.766, 23.935], [8.727, 2.023, 21.97], [10.005, 5.492, 18.466], [9.864, 0.249, 20.276], [3.48, 2.025, 21.974], [9.846, 8.99, 18.471], [10.138, 3.767, 22.463], [6.001, 3.696, 18.574], [9.748, 5.072, 15.592], [3.329, 2.031, 19.81], [8.469, 1.952, 19.84], [6.003, 9.016, 22.171], [7.709, 7.239, 16.307], [9.884, 3.77, 20.334], [3.478, 9.015, 21.977], [3.516, 3.767, 23.932], [8.724, 5.516, 21.978], [2.224, 5.516, 23.563], [3.365, 8.94, 19.842], [4.894, 8.783, 18.521], [8.41, 9.023, 19.89], [2.224, 9.016, 23.561], [0.642, 0.215, 18.572], [8.766, 0.27, 23.925], [8.765, 7.267, 23.936], [7.473, 9.016, 23.559], [5.055, 6.901, 16.095], [10.141, 0.268, 22.458], [6.325, 3.766, 23.984], [3.475, 5.516, 21.976], [7.475, 2.018, 23.555], [3.515, 7.266, 23.931], [4.891, 0.268, 22.46], [6.328, 0.269, 23.984], [1.075, 3.766, 23.99], [3.394, 5.594, 19.887], [7.473, 5.516, 23.561], [7.376, 9.204, 17.925], [9.814, 1.283, 15.081], [1.078, 0.268, 23.984], [1.075, 7.269, 23.994], [6.325, 7.268, 23.987], [7.271, 5.27, 17.922], [7.373, 3.777, 20.052], [4.636, 0.274, 20.203], [4.887, 3.767, 22.459], [8.727, 9.013, 21.976], [2.121, 7.199, 20.094], [9.838, 7.259, 20.323], [0.753, 2.019, 22.171], [4.888, 7.265, 22.46], [4.696, 3.794, 20.271], [0.674, 7.307, 18.647], [7.312, 0.216, 20.034], [2.136, 3.779, 19.943], [0.38, 6.507, 14.794], [9.133, 8.861, 16.412], [2.132, 0.422, 19.955], [6.431, 3.858, 15.679], [4.817, 7.919, 14.342], [2.996, 1.211, 15.529], [1.833, 9.924, 12.75], [6.45, 8.592, 13.791], [0.756, 2.625, 15.67], [8.387, 10.273, 15.2], [3.126, 3.753, 16.129], [6.27, 7.337, 17.882], [5.523, 1.442, 14.626], [0.585, 3.776, 18.685], [8.365, 9.346, 13.199], [1.973, 2.091, 17.901], [0.019, 0.067, 16.59], [0.59, 6.097, 12.736], [0.217, 7.481, 16.646], [5.098, 10.345, 16.55], [3.399, 5.642, 16.52], [4.581, 7.19, 20.405], [2.052, 5.657, 18.045]]}, "structure_after_r2SCAN": {"cell_angstrom": [10.5, 10.5, 29.0], "elements": "Si Si O O Si O O Si O Si Si Si O O O O Si Si O O O O Si O O O O O Si O Si O O O O O Si O Si O Si O O O O O O O O O Si O Si Si Si Si O Si O O O O O Si Si O O O O O O Si O Hf O Hf O O O O O O O O O Hf O Hf Hf O O O O O O Hf Hf O Hf Hf O O O O O O Hf Hf O Hf Hf Hf O O Hf O Hf O O Hf O Hf O O Hf Hf O Hf O O O O O O Hf O O O O Hf O Hf O O Zr Zr O O Zr O Gd O O O O Zr O Zr Gd O O O O O Zr O O", "tags": "01100001000110100010110101011010010101101011100000010111000111101101010122212111112121121221121211112112222111212221222222221211222111221122111111111111111111111111111", "positions_angstrom": [[4.136, 7.156, 6.205], [8.009, 5.658, 11.891], [7.624, 2.726, 10.934], [8.192, 3.64, 8.524], [0.783, 10.255, 5.857], [3.46, 0.611, 8.89], [5.888, 6.121, 8.424], [3.891, 6.567, 11.498], [10.328, 5.417, 7.802], [1.398, 2.364, 6.351], [1.23, 7.497, 5.776], [6.319, 3.451, 11.556], [8.534, 9.652, 10.896], [1.045, 3.868, 5.927], [2.615, 2.803, 9.978], [9.166, 0.664, 8.722], [3.33, 0.616, 7.282], [4.938, 7.411, 8.821], [4.623, 7.463, 10.383], [4.761, 0.127, 6.743], [0.074, 0.209, 13.574], [5.06, 3.083, 10.636], [5.347, 4.935, 7.402], [2.997, 0.604, 11.584], [4.253, 4.158, 8.311], [6.538, 5.071, 11.456], [7.31, 9.97, 6.958], [1.147, 6.407, 9.854], [9.139, 8.256, 10.543], [4.71, 5.647, 6.086], [8.732, 3.521, 10.046], [0.608, 2.029, 7.732], [0.932, 1.259, 5.222], [1.074, 0.61, 9.914], [3.703, 7.352, 7.764], [3.496, 5.168, 10.775], [5.804, 9.42, 7.027], [6.163, 3.018, 13.096], [6.579, 2.274, 14.479], [8.168, 1.87, 6.577], [10.484, 1.485, 9.118], [9.794, 10.191, 6.454], [4.052, 9.291, 13.75], [8.124, 5.332, 13.475], [4.631, 6.484, 12.899], [0.265, 6.257, 5.333], [1.03, 7.616, 7.406], [5.348, 8.243, 5.959], [2.071, 10.156, 6.876], [5.714, 8.797, 8.53], [7.937, 3.423, 6.95], [10.117, 2.722, 10.07], [8.584, 0.428, 7.201], [2.603, 1.172, 10.146], [3.848, 3.846, 9.878], [1.045, 6.859, 11.403], [6.418, 3.913, 6.773], [10.377, 4.962, 6.24], [2.784, 7.264, 5.349], [2.511, 7.479, 11.826], [0.127, 8.244, 11.413], [9.002, 4.926, 10.806], [8.188, 2.054, 14.621], [0.256, 6.779, 8.571], [4.51, -0.108, 14.892], [8.266, 7.223, 11.519], [2.973, 2.084, 6.652], [9.474, 7.65, 9.088], [0.846, 8.879, 5.006], [7.393, 1.222, 17.787], [8.918, 4.305, 5.995], [2.448, 1.697, 16.057], [3.772, -0.508, 23.493], [10.392, 6.49, 22.03], [6.258, 1.241, 21.73], [8.768, 4.743, 19.412], [6.256, 4.74, 21.737], [2.128, 8.254, 17.992], [7.633, 6.489, 19.36], [4.917, 1.256, 17.873], [4.965, 4.707, 17.892], [9.936, 7.727, 14.22], [1.007, 8.238, 21.738], [2.445, 5.682, 14.858], [1.005, 4.741, 21.743], [7.995, 4.716, 15.403], [10.148, 1.303, 17.974], [2.479, 1.241, 23.122], [6.099, -0.497, 18.064], [9.021, 2.989, 23.498], [8.982, 1.246, 21.534], [10.278, 4.734, 18.075], [10.104, -0.475, 19.883], [3.735, 1.247, 21.538], [10.083, 8.262, 18.139], [10.392, 2.99, 22.027], [6.232, 2.933, 18.093], [9.875, 4.426, 15.32], [3.592, 1.25, 19.405], [8.7, 1.23, 19.418], [6.257, 8.239, 21.734], [7.939, 6.564, 16.119], [10.123, 2.98, 19.888], [3.733, 8.238, 21.541], [3.77, 2.99, 23.496], [8.979, 4.739, 21.542], [2.478, 4.739, 23.126], [3.57, 8.191, 19.451], [5.083, 8.112, 18.126], [8.639, 8.298, 19.511], [2.478, 8.239, 23.125], [0.918, -0.563, 18.243], [9.021, -0.507, 23.488], [9.019, 6.49, 23.5], [7.727, 8.238, 23.122], [5.274, 6.219, 15.848], [10.395, -0.509, 22.021], [6.58, 2.989, 23.548], [3.73, 4.739, 21.54], [7.729, 1.241, 23.118], [3.77, 6.489, 23.495], [5.145, -0.509, 22.024], [6.582, -0.508, 23.548], [1.33, 2.988, 23.554], [3.633, 4.811, 19.46], [7.727, 4.739, 23.125], [7.55, 8.49, 17.635], [9.864, 0.89, 15.251], [1.332, -0.509, 23.548], [1.329, 6.492, 23.558], [6.579, 6.491, 23.55], [7.567, 4.534, 17.598], [7.605, 3.01, 19.602], [4.908, -0.471, 19.812], [5.141, 2.99, 22.022], [8.981, 8.236, 21.54], [2.393, 6.44, 19.701], [10.108, 6.482, 19.918], [1.007, 1.242, 21.734], [5.142, 6.488, 22.024], [4.926, 2.985, 19.834], [0.925, 6.541, 18.274], [7.543, -0.493, 19.643], [2.382, 2.997, 19.465], [0.461, 5.9, 14.529], [9.314, 8.249, 16.142], [2.411, -0.398, 19.635], [6.295, 3.347, 15.703], [5.253, 7.674, 14.375], [2.98, 0.509, 15.078], [1.976, 9.782, 12.832], [6.895, 8.217, 13.774], [0.932, 2.212, 15.807], [8.508, 9.916, 15.258], [3.495, 2.898, 15.915], [6.422, 6.588, 17.681], [5.586, 1.007, 14.478], [0.828, 3.01, 18.191], [8.683, 9.221, 13.096], [2.281, 1.166, 17.622], [0.339, -0.614, 16.284], [0.607, 5.796, 12.478], [0.405, 6.819, 16.338], [5.192, 9.495, 16.035], [3.692, 4.858, 16.1], [4.873, 6.413, 19.94], [2.34, 4.926, 17.655]]}, "run_times": ["melt and quench of 2 cells with the learned potential PET-MAD, 64 runs (167 atoms): 2,199 to 8,080 s each on 4 vCPUs (AMD EPYC, Intel Xeon).", "r²SCAN relaxation in VASP, 128 runs (167 atoms): 835 to 5,429 s each on 16 vCPUs (AMD EPYC, Intel Xeon).", "HSE06 single point in VASP, 4 runs (167 atoms): 1,705 to 3,071 s each on 16 vCPUs (AMD EPYC, Intel Xeon)."]}